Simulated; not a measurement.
{"formula": "W2Rh3Ir3", "space_group": "Pm", "property": "optical response and colour of a metal", "method": {"name": "r²SCAN", "program": "dft", "known_error": "In our tests on 21 metals, its reflectance near 633 nm missed the measured one by 4 percentage points in the median, but by 19 to 28 in copper, TiN and AuAl₂, and in an earlier test by 38 in VN."}, "notes": ["The spectrum is that of independent particles, without local fields or spin–orbit coupling. The free electrons' damping isn't calculated, but taken as 0.1 eV. The transitions between bands are smeared by 0.1 eV, and their lifetimes, which would smooth peaks and dips, are left out.", "A reflectance is a flat surface's at normal incidence, and the colour is that of its mirror reflection in daylight. They and ε are means over polarisations. The film is free-standing and has that mean ε, and the sunlight is AM1.5G. The sphere is far smaller than the wavelength, and a value for a range is a mean over photon energy.", "The lowest plasmon is taken as the first energy at which ε₁ rises through zero with an ε₂ under 2, or under 5 if that zero is sharp."], "structure": {"cell": {"a": 5.478, "b": 4.371, "c": 5.486, "beta": 119.84}, "sites": [["W", "1a", 0, 0, 0], ["W", "1b", 0.3345, 0.5, 0.6716], ["Rh", "1a", 0.0027, 0, 0.5008], ["Rh", "1a", 0.5006, 0, 0.5011], ["Rh", "1b", 0.8361, 0.5, 0.1717], ["Ir", "1a", 0.5032, 0, 0.0035], ["Ir", "1b", 0.3371, 0.5, 0.1731], ["Ir", "1b", 0.8341, 0.5, 0.6699]], "relaxed_in": "r²SCAN", "starting_structure": "a calculated one from the Open Quantum Materials Database"}, "values": {"unscreened_plasma_energy_of_free_electrons_eV": 4.53, "least_unscreened_plasma_energy_over_polarisations_eV": 4.22, "polarisation_of_plasmon_and_onset": "in the direction in which the crystal conducts best", "lowest_plasmon_eV": null, "interband_onset_eV": null, "reflectance_percent": {"450 nm": 63, "550 nm": 61, "633 nm": 60, "650 nm": 59}, "permittivity_at_633_nm": {"ε1": 19, "ε2": 38}, "interband_ε2": {"0.5 eV": 55, "0.75 eV": 47, "1 eV": 36, "1.25 eV": 31, "1.5 eV": 32, "2 eV": 38, "3 eV": 40, "5 eV": 11}, "colour_CIELAB": {"L*": 82, "a*": -1, "b*": -2, "C*": 2}, "sunlight_absorbed_by_an_opaque_piece_percent": 38, "daylight_through_a_10_nm_film_percent": 9, "width_of_hyperbolic_range_eV": 0.0, "absorption_of_a_small_sphere_in_water_um2_per_um3": {"400 to 700 nm": 5.7, "700 to 1350 nm": 3.2}, "mean_interband_ε2_from_800_to_2500_nm": 39}, "ground_state": {"method": "r²SCAN", "program": "dft", "energy_above_hull_meV_per_atom": 1, "magnetic_order": "none"}, "notes_on_the_results": {"notes": ["The free electrons' plasma energy is 4.53 eV (4.7 along b, 4.7 at 6° from a and 4.2 nearly perpendicular to the ab plane). The plasmon is given for light polarised in the direction in which the crystal conducts best. That polarisation's ε₁ first rises through zero at 0.99 eV, but with an ε₂ of 26 that is too damped to count as a plasmon. That polarisation has no plasmon up to 24 eV.", "Up to 8 eV, the mean ε₂ of the transitions between bands has a local peak of 43 at 2.4 eV. For light polarised in the direction in which the crystal conducts best, the ε₂ of the transitions between bands is already over 1 at 0.3 eV, the lowest energy that is looked at, so no onset is given.", "At 633 nm, depending on the polarisation, the reflectance runs from 58 to 62%, a contrast of 3 points by the unrounded values.", "The absorption of a small sphere of it in water has no strong, clear peak between 0.5 and 5 eV, but rises to 35 μm² per μm³ by 5 eV. The sphere's plasmon needs ε₁ near −3.5 and a small ε₂.", "From 2.57 eV to 3.18 eV, ε₁ is negative for one polarisation and positive for another, and that is the widest of several such stretches. But to count as hyperbolic it has to be larger in size than ε₂ in both, and no such range is 0.05 eV wide. Within that stretch it comes nearest at 2.88 eV, where ε is −7.9 + 40i along b and 8.3 + 41i at 42° from c."]}, "run_times": {"this_property": ["r²SCAN single point with independent-particle optics (8 atoms, 480 k-points, 120-point k-mesh for the optics, 143 bands, k·p interpolation between the k-points): 4.0 min on 4 vCPUs (Intel Xeon)."]}}